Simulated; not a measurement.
{"formula": "ScZrCo", "space_group": "Cmc2_1", "property": "plasma frequency and Fermi velocity", "method": {"name": "r²SCAN", "program": "The DFT code and BoltzTraP2 26.3.1", "known_error": "In our tests on 28 metals, its plasma frequencies missed the measured ones by 13% in the median and were mostly too high, most of all in the magnets Fe and FeSn, at 1.7 and 2.6 times the measured."}, "notes": ["BoltzTraP2 interpolated the bands from 473 irreducible k-points. The sums over the Fermi surface are at 300 K, without spin–orbit coupling. The plasma frequency is Drude's, unscreened. All electrons are taken to have one mean free path λ, which isn't calculated. Correlations that make electrons heavier are left out.", "These are the figures of the magnetic order that is given, and can change much with that order.", "The remaining notes are on the crystal's structure and ground state.", "r²SCAN puts the magnetic metals Cr, Fe and Co too low in energy beside many of their compounds, so one that has been made can seem unstable, most of all where that element is among its competing phases.", "r²SCAN can give a metal moments that are too large, or that the real one lacks, and can choose the wrong order."], "values": {"plasma_frequency_eV": 2.33, "rms_fermi_velocity_1e5_m_per_s": 2.08, "resistivity_times_mean_free_path_1e-16_ohm_m2": 20.2, "lowest_plasma_frequency_eV": 2.11, "highest_plasma_frequency_eV": 2.52, "resistivity_times_mean_free_path_along_best_axis_1e-16_ohm_m2": 16.2, "resistivity_times_mean_free_path_along_worst_axis_1e-16_ohm_m2": 25.3}, "structure": {"cell": {"a": 3.277, "b": 11.329, "c": 6.246}, "sites": [["Sc", "4a", 0, 0.2085, 0], ["Zr", "4a", 0, 0.4785, 0.1811], ["Co", "4a", 0, 0.1149, 0.4033]], "relaxed_in": "r²SCAN", "starting_structure": "a calculated one from the Alexandria database"}, "ground_state": {"method": "r²SCAN", "program": "dft", "energy_above_hull_meV_per_atom": 116, "magnetic_order": "antiferromagnetic"}, "notes_on_the_results": {"notes": ["The plasma frequency is 2.52 eV along a, 2.35 along c and 2.11 along b, with a root mean square of 2.33. On their own k-mesh, these sums have 0.93 states per eV and atom at the Fermi level.", "The resistivity times λ is 16.2 × 10⁻¹⁶ Ω m² along a, 21.1 along c and 25.3 along b, with a harmonic mean of 20.2.", "The remaining notes are on the crystal's structure and ground state.", "Another structure of this formula, one from our own calculations in space group Pnma, lies 60 meV per atom below the crystal."]}, "run_times": {"this_property": ["r²SCAN single point with band energies, 3 runs (6 atoms, 750 k-points, spin-polarised): from 22 s (bands at 168 k-points) to 77 s (bands at 320 k-points) on 16 vCPUs, summing to 2.1 min.", "BoltzTraP2, band interpolation and Boltzmann transport, 2 runs (6 atoms, 10 bands): 5 s (168 irreducible k-points) and 6 s (473 irreducible k-points) on 4 vCPUs (AMD EPYC).", "Together these used 34 vCPU-minutes."]}}